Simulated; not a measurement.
{"formula": "CaMnP4O12", "space_group": "C2/c", "property": "infrared spectrum", "method": {"name": "r²SCAN+U (U = 1.7 eV on Mn), from the harmonic vibrations at Γ and the Born charges, with those charges from Berry phases, and with the electronic permittivity in HSE06", "program": "dft", "known_error": "In our tests of r²SCAN on 200 measured infrared and Raman lines of 41 crystals, half of the frequencies were within 1.6% and nine in ten within 7%, soft ones worst, but no intensity was compared with a measurement; none of those tests was on a magnet."}, "notes": ["In our tests HSE06's electronic permittivity was 5% below the measured one in MnO, and 7 to 25% below PBEsol+U's in four oxides.", "By symmetry, the optical modes are 25Ag + 26Bg, seen in Raman spectra alone; and 27Au + 27Bu, seen in infrared spectra alone.", "Only a few kinds of bond are examined in naming a mode's motion, so it may also stretch others.", "The lines are at their harmonic, transverse frequencies. Stability away from Γ wasn't calculated. Intensities are areas, averaged over directions and for a mole of the formula as it's written. A relative one has the largest as 100, and is null where symmetry forbids the line. Brackets give the direction of the field that is absorbed. Only the main shares of the kinetic energy are given.", "The remaining notes are on the crystal's structure and ground state.", "In our tests on oxides of divalent Mn or Ni, the gap in r²SCAN with a U was mostly too narrow, by up to 1.8 eV.", "r²SCAN+U can choose the wrong magnetic order, or give one to a crystal that really has none."], "caution": "Some of these results are doubtful; see the notes after them.", "structure": {"cell": {"a": 12.406, "b": 8.751, "c": 10.178, "beta": 119.22}, "sites": [["Ca", "4e", 0, 0.5453, 0.25], ["Mn", "4c", 0.25, 0.25, 0], ["P", "8f", 0.0041, 0.2224, 0.4726], ["P", "8f", 0.1902, 0.0034, 0.6933], ["O", "8f", 0.0393, 0.3596, 0.4189], ["O", "8f", 0.051, 0.2436, 0.9253], ["O", "8f", 0.0878, 0.1211, 0.1702], ["O", "8f", 0.1217, 0.1129, 0.5504], ["O", "8f", 0.2109, 0.4248, 0.8269], ["O", "8f", 0.2271, 0.0851, 0.8355]], "relaxed_in": "r²SCAN+U (U = 1.7 eV on Mn)", "starting_structure": "a calculated one from the Materials Project"}, "values": {"infrared_active_lines": 54, "strongest_line_cm-1": 1272, "its_intensity_km_per_mol": 1945, "total_intensity_km_per_mol": 12655, "highest_polar_longitudinal_frequency_cm-1": 1349, "lines": [{"frequency_cm-1": 62, "symmetry": "Ag", "relative_intensity": null, "raman_active": true, "kinetic_energy": "O 95%", "motion": "bends P₄O₁₂ groups"}, {"frequency_cm-1": 65, "symmetry": "Bg", "relative_intensity": null, "raman_active": true, "kinetic_energy": "O 87%", "motion": "bends P₄O₁₂ groups"}, {"frequency_cm-1": 75, "symmetry": "Bu (⊥ b)", "relative_intensity": 0, "raman_active": false, "kinetic_energy": "O 72%, P 25%"}, {"frequency_cm-1": 75, "symmetry": "Ag", "relative_intensity": null, "raman_active": true, "kinetic_energy": "O 70%, P 28%", "motion": "turns P₄O₁₂ groups"}, {"frequency_cm-1": 89, "symmetry": "Au (∥ b)", "relative_intensity": 0, "raman_active": false, "kinetic_energy": "O 48%, P 27%, Mn 25%", "motion": "shifts P₄O₁₂ groups"}, {"frequency_cm-1": 94, "symmetry": "Bg", "relative_intensity": null, "raman_active": true, "kinetic_energy": "O 75%, P 23%", "motion": "turns P₄O₁₂ groups"}, {"frequency_cm-1": 100, "symmetry": "Au (∥ b)", "relative_intensity": 0, "raman_active": false, "kinetic_energy": "O 58%, P 29%", "motion": "shifts P₄O₁₂ groups"}, {"frequency_cm-1": 108, "symmetry": "Au (∥ b)", "relative_intensity": 0, "raman_active": false, "kinetic_energy": "O 69%, P 16%", "motion": "bends P₄O₁₂ groups"}, {"frequency_cm-1": 110, "symmetry": "Bg", "relative_intensity": null, "raman_active": true, "kinetic_energy": "O 67%, P 23%", "motion": "turns P₄O₁₂ groups"}, {"frequency_cm-1": 123, "symmetry": "Bu (⊥ b)", "relative_intensity": 0, "raman_active": false, "kinetic_energy": "O 46%, Mn 26%"}, {"frequency_cm-1": 128, "symmetry": "Ag", "relative_intensity": null, "raman_active": true, "kinetic_energy": "O 67%, P 25%", "motion": "turns P₄O₁₂ groups"}, {"frequency_cm-1": 132, "symmetry": "Bg", "relative_intensity": null, "raman_active": true, "kinetic_energy": "O 68%, P 18%", "motion": "bends P₄O₁₂ groups"}, {"frequency_cm-1": 137, "symmetry": "Bu (⊥ b)", "relative_intensity": 2, "raman_active": false, "kinetic_energy": "O 64%, Mn 27%", "motion": "bends P₄O₁₂ groups"}, {"frequency_cm-1": 152, "symmetry": "Au (∥ b)", "relative_intensity": 0, "raman_active": false, "kinetic_energy": "O 63%, Mn 16%", "motion": "bends P₄O₁₂ groups"}, {"frequency_cm-1": 154, "symmetry": "Bu (⊥ b)", "relative_intensity": 1, "raman_active": false, "kinetic_energy": "O 48%, Mn 29%"}, {"frequency_cm-1": 156, "symmetry": "Ag", "relative_intensity": null, "raman_active": true, "kinetic_energy": "O 72%, P 23%", "motion": "turns P₄O₁₂ groups"}, {"frequency_cm-1": 162, "symmetry": "Bg", "relative_intensity": null, "raman_active": true, "kinetic_energy": "O 62%, P 24%"}, {"frequency_cm-1": 169, "symmetry": "Au (∥ b)", "relative_intensity": 0, "raman_active": false, "kinetic_energy": "Mn 52%, O 31%"}, {"frequency_cm-1": 172, "symmetry": "Bu (⊥ b)", "relative_intensity": 1, "raman_active": false, "kinetic_energy": "O 39%, Mn 37%, Ca 18%"}, {"frequency_cm-1": 183, "symmetry": "Bg", "relative_intensity": null, "raman_active": true, "kinetic_energy": "O 63%, Ca 23%", "motion": "bends P₄O₁₂ groups"}, {"frequency_cm-1": 192, "symmetry": "Ag", "relative_intensity": null, "raman_active": true, "kinetic_energy": "O 84%", "motion": "bends P₄O₁₂ groups"}, {"frequency_cm-1": 194, "symmetry": "Au (∥ b)", "relative_intensity": 1, "raman_active": false, "kinetic_energy": "O 59%, Mn 34%", "motion": "bends P₄O₁₂ groups"}, {"frequency_cm-1": 202, "symmetry": "Bu (⊥ b)", "relative_intensity": 5, "raman_active": false, "kinetic_energy": "Mn 65%, O 28%"}, {"frequency_cm-1": 207, "symmetry": "Ag", "relative_intensity": null, "raman_active": true, "kinetic_energy": "O 71%, P 25%", "motion": "bends P₄O₁₂ groups"}, {"frequency_cm-1": 208, "symmetry": "Au (∥ b)", "relative_intensity": 0, "raman_active": false, "kinetic_energy": "Mn 59%, O 37%"}, {"frequency_cm-1": 210, "symmetry": "Bg", "relative_intensity": null, "raman_active": true, "kinetic_energy": "O 56%, Ca 39%"}, {"frequency_cm-1": 212, "symmetry": "Ag", "relative_intensity": null, "raman_active": true, "kinetic_energy": "Ca 51%, O 42%"}, {"frequency_cm-1": 223, "symmetry": "Bu (⊥ b)", "relative_intensity": 7, "raman_active": false, "kinetic_energy": "Ca 46%, O 41%"}, {"frequency_cm-1": 234, "symmetry": "Au (∥ b)", "relative_intensity": 6, "raman_active": false, "kinetic_energy": "O 58%, Mn 33%"}, {"frequency_cm-1": 240, "symmetry": "Bu (⊥ b)", "relative_intensity": 11, "raman_active": false, "kinetic_energy": "O 55%, Mn 38%"}, {"frequency_cm-1": 245, "symmetry": "Bu (⊥ b)", "relative_intensity": 15, "raman_active": false, "kinetic_energy": "Ca 51%, O 25%, Mn 19%"}, {"frequency_cm-1": 247, "symmetry": "Bg", "relative_intensity": null, "raman_active": true, "kinetic_energy": "O 46%, Ca 45%"}, {"frequency_cm-1": 261, "symmetry": "Au (∥ b)", "relative_intensity": 9, "raman_active": false, "kinetic_energy": "Ca 42%, O 35%, Mn 20%"}, {"frequency_cm-1": 273, "symmetry": "Ag", "relative_intensity": null, "raman_active": true, "kinetic_energy": "O 73%", "motion": "bends P₄O₁₂ groups"}, {"frequency_cm-1": 275, "symmetry": "Bg", "relative_intensity": null, "raman_active": true, "kinetic_energy": "O 72%, Ca 18%", "motion": "bends P₄O₁₂ groups"}, {"frequency_cm-1": 285, "symmetry": "Bu (⊥ b)", "relative_intensity": 3, "raman_active": false, "kinetic_energy": "O 85%", "motion": "bends P₄O₁₂ groups"}, {"frequency_cm-1": 289, "symmetry": "Au (∥ b)", "relative_intensity": 0, "raman_active": false, "kinetic_energy": "O 88%", "motion": "bends P₄O₁₂ groups"}, {"frequency_cm-1": 303, "symmetry": "Bu (⊥ b)", "relative_intensity": 1, "raman_active": false, "kinetic_energy": "O 83%", "motion": "bends P₄O₁₂ groups"}, {"frequency_cm-1": 309, "symmetry": "Au (∥ b)", "relative_intensity": 11, "raman_active": false, "kinetic_energy": "O 83%", "motion": "bends P₄O₁₂ groups"}, {"frequency_cm-1": 310, "symmetry": "Bg", "relative_intensity": null, "raman_active": true, "kinetic_energy": "O 76%, P 16%", "motion": "bends P₄O₁₂ groups"}, {"frequency_cm-1": 315, "symmetry": "Au (∥ b)", "relative_intensity": 0, "raman_active": false, "kinetic_energy": "O 90%", "motion": "bends P₄O₁₂ groups"}, {"frequency_cm-1": 317, "symmetry": "Bu (⊥ b)", "relative_intensity": 0, "raman_active": false, "kinetic_energy": "O 92%", "motion": "bends P₄O₁₂ groups"}, {"frequency_cm-1": 321, "symmetry": "Ag", "relative_intensity": null, "raman_active": true, "kinetic_energy": "O 85%", "motion": "bends P₄O₁₂ groups"}, {"frequency_cm-1": 330, "symmetry": "Ag", "relative_intensity": null, "raman_active": true, "kinetic_energy": "O 93%", "motion": "bends P₄O₁₂ groups"}, {"frequency_cm-1": 333, "symmetry": "Bg", "relative_intensity": null, "raman_active": true, "kinetic_energy": "O 79%", "motion": "bends P₄O₁₂ groups"}, {"frequency_cm-1": 365, "symmetry": "Bu (⊥ b)", "relative_intensity": 1, "raman_active": false, "kinetic_energy": "O 81%", "motion": "bends P₄O₁₂ groups"}, {"frequency_cm-1": 367, "symmetry": "Au (∥ b)", "relative_intensity": 2, "raman_active": false, "kinetic_energy": "O 82%", "motion": "bends P₄O₁₂ groups"}, {"frequency_cm-1": 368, "symmetry": "Ag", "relative_intensity": null, "raman_active": true, "kinetic_energy": "O 78%, P 21%", "motion": "bends P₄O₁₂ groups"}, {"frequency_cm-1": 376, "symmetry": "Bg", "relative_intensity": null, "raman_active": true, "kinetic_energy": "O 75%, P 20%", "motion": "bends P₄O₁₂ groups"}, {"frequency_cm-1": 381, "symmetry": "Bu (⊥ b)", "relative_intensity": 1, "raman_active": false, "kinetic_energy": "O 90%", "motion": "bends P₄O₁₂ groups"}, {"frequency_cm-1": 387, "symmetry": "Au (∥ b)", "relative_intensity": 1, "raman_active": false, "kinetic_energy": "O 92%", "motion": "bends P₄O₁₂ groups"}, {"frequency_cm-1": 396, "symmetry": "Ag", "relative_intensity": null, "raman_active": true, "kinetic_energy": "O 71%, P 23%", "motion": "bends P₄O₁₂ groups"}, {"frequency_cm-1": 401, "symmetry": "Bg", "relative_intensity": null, "raman_active": true, "kinetic_energy": "O 72%, P 27%", "motion": "bends P₄O₁₂ groups"}, {"frequency_cm-1": 421, "symmetry": "Bg", "relative_intensity": null, "raman_active": true, "kinetic_energy": "O 96%", "motion": "bends P₄O₁₂ groups"}, {"frequency_cm-1": 432, "symmetry": "Ag", "relative_intensity": null, "raman_active": true, "kinetic_energy": "O 95%", "motion": "bends P₄O₁₂ groups"}, {"frequency_cm-1": 445, "symmetry": "Bg", "relative_intensity": null, "raman_active": true, "kinetic_energy": "O 53%, P 47%", "motion": "bends P₄O₁₂ groups"}, {"frequency_cm-1": 446, "symmetry": "Ag", "relative_intensity": null, "raman_active": true, "kinetic_energy": "O 54%, P 46%", "motion": "bends P₄O₁₂ groups"}, {"frequency_cm-1": 456, "symmetry": "Au (∥ b)", "relative_intensity": 3, "raman_active": false, "kinetic_energy": "O 58%, P 40%", "motion": "bends P₄O₁₂ groups"}, {"frequency_cm-1": 458, "symmetry": "Bu (⊥ b)", "relative_intensity": 0, "raman_active": false, "kinetic_energy": "O 56%, P 38%", "motion": "bends P₄O₁₂ groups"}, {"frequency_cm-1": 490, "symmetry": "Bu (⊥ b)", "relative_intensity": 26, "raman_active": false, "kinetic_energy": "O 74%, P 25%", "motion": "bends P₄O₁₂ groups"}, {"frequency_cm-1": 499, "symmetry": "Ag", "relative_intensity": null, "raman_active": true, "kinetic_energy": "O 70%, P 29%", "motion": "bends P₄O₁₂ groups"}, {"frequency_cm-1": 501, "symmetry": "Au (∥ b)", "relative_intensity": 17, "raman_active": false, "kinetic_energy": "O 77%, P 22%", "motion": "bends P₄O₁₂ groups"}, {"frequency_cm-1": 518, "symmetry": "Bu (⊥ b)", "relative_intensity": 19, "raman_active": false, "kinetic_energy": "O 70%, P 28%", "motion": "bends P₄O₁₂ groups"}, {"frequency_cm-1": 527, "symmetry": "Au (∥ b)", "relative_intensity": 15, "raman_active": false, "kinetic_energy": "O 77%, P 21%", "motion": "bends P₄O₁₂ groups"}, {"frequency_cm-1": 528, "symmetry": "Bg", "relative_intensity": null, "raman_active": true, "kinetic_energy": "O 72%, P 25%", "motion": "bends P₄O₁₂ groups"}, {"frequency_cm-1": 533, "symmetry": "Bu (⊥ b)", "relative_intensity": 0, "raman_active": false, "kinetic_energy": "O 79%, P 20%", "motion": "bends P₄O₁₂ groups"}, {"frequency_cm-1": 544, "symmetry": "Au (∥ b)", "relative_intensity": 2, "raman_active": false, "kinetic_energy": "O 70%, P 27%", "motion": "bends P₄O₁₂ groups"}, {"frequency_cm-1": 557, "symmetry": "Ag", "relative_intensity": null, "raman_active": true, "kinetic_energy": "O 79%, P 21%", "motion": "bends P₄O₁₂ groups"}, {"frequency_cm-1": 559, "symmetry": "Bg", "relative_intensity": null, "raman_active": true, "kinetic_energy": "O 81%, P 18%", "motion": "bends P₄O₁₂ groups"}, {"frequency_cm-1": 574, "symmetry": "Au (∥ b)", "relative_intensity": 1, "raman_active": false, "kinetic_energy": "O 66%, P 33%", "motion": "bends P₄O₁₂ groups"}, {"frequency_cm-1": 578, "symmetry": "Bu (⊥ b)", "relative_intensity": 0, "raman_active": false, "kinetic_energy": "O 67%, P 31%", "motion": "bends P₄O₁₂ groups"}, {"frequency_cm-1": 599, "symmetry": "Bg", "relative_intensity": null, "raman_active": true, "kinetic_energy": "O 83%, P 17%", "motion": "bends P₄O₁₂ groups"}, {"frequency_cm-1": 604, "symmetry": "Ag", "relative_intensity": null, "raman_active": true, "kinetic_energy": "O 82%, P 17%", "motion": "bends P₄O₁₂ groups"}, {"frequency_cm-1": 657, "symmetry": "Bg", "relative_intensity": null, "raman_active": true, "kinetic_energy": "O 53%, P 46%", "motion": "stretches P–O symmetrically"}, {"frequency_cm-1": 671, "symmetry": "Ag", "relative_intensity": null, "raman_active": true, "kinetic_energy": "O 55%, P 45%", "motion": "stretches P–O symmetrically"}, {"frequency_cm-1": 701, "symmetry": "Au (∥ b)", "relative_intensity": 0, "raman_active": false, "kinetic_energy": "P 64%, O 36%", "motion": "stretches P–O"}, {"frequency_cm-1": 705, "symmetry": "Bu (⊥ b)", "relative_intensity": 8, "raman_active": false, "kinetic_energy": "P 62%, O 37%", "motion": "stretches P–O"}, {"frequency_cm-1": 728, "symmetry": "Bu (⊥ b)", "relative_intensity": 16, "raman_active": false, "kinetic_energy": "O 50%, P 50%", "motion": "stretches P–O"}, {"frequency_cm-1": 744, "symmetry": "Au (∥ b)", "relative_intensity": 3, "raman_active": false, "kinetic_energy": "O 54%, P 46%", "motion": "stretches P–O"}, {"frequency_cm-1": 781, "symmetry": "Ag", "relative_intensity": null, "raman_active": true, "kinetic_energy": "P 72%, O 28%", "motion": "stretches P–O"}, {"frequency_cm-1": 803, "symmetry": "Bg", "relative_intensity": null, "raman_active": true, "kinetic_energy": "P 73%, O 27%", "motion": "stretches P–O"}, {"frequency_cm-1": 898, "symmetry": "Ag", "relative_intensity": null, "raman_active": true, "kinetic_energy": "O 87%", "motion": "stretches P–O antisymmetrically"}, {"frequency_cm-1": 899, "symmetry": "Bg", "relative_intensity": null, "raman_active": true, "kinetic_energy": "O 87%", "motion": "stretches P–O antisymmetrically"}, {"frequency_cm-1": 981, "symmetry": "Bu (⊥ b)", "relative_intensity": 90, "raman_active": false, "kinetic_energy": "O 78%, P 22%", "motion": "stretches P–O"}, {"frequency_cm-1": 995, "symmetry": "Au (∥ b)", "relative_intensity": 27, "raman_active": false, "kinetic_energy": "O 77%, P 23%", "motion": "stretches P–O"}, {"frequency_cm-1": 1027, "symmetry": "Bu (⊥ b)", "relative_intensity": 52, "raman_active": false, "kinetic_energy": "O 77%, P 23%", "motion": "stretches P–O"}, {"frequency_cm-1": 1033, "symmetry": "Au (∥ b)", "relative_intensity": 78, "raman_active": false, "kinetic_energy": "O 75%, P 25%", "motion": "stretches P–O"}, {"frequency_cm-1": 1049, "symmetry": "Ag", "relative_intensity": null, "raman_active": true, "kinetic_energy": "O 68%, P 32%", "motion": "stretches P–O"}, {"frequency_cm-1": 1051, "symmetry": "Bg", "relative_intensity": null, "raman_active": true, "kinetic_energy": "O 74%, P 26%", "motion": "stretches P–O"}, {"frequency_cm-1": 1061, "symmetry": "Ag", "relative_intensity": null, "raman_active": true, "kinetic_energy": "O 98%", "motion": "stretches P–O"}, {"frequency_cm-1": 1068, "symmetry": "Bg", "relative_intensity": null, "raman_active": true, "kinetic_energy": "O 90%", "motion": "stretches P–O"}, {"frequency_cm-1": 1094, "symmetry": "Bu (⊥ b)", "relative_intensity": 30, "raman_active": false, "kinetic_energy": "O 76%, P 24%", "motion": "stretches P–O"}, {"frequency_cm-1": 1102, "symmetry": "Au (∥ b)", "relative_intensity": 0, "raman_active": false, "kinetic_energy": "O 76%, P 24%", "motion": "stretches P–O"}, {"frequency_cm-1": 1104, "symmetry": "Bu (⊥ b)", "relative_intensity": 16, "raman_active": false, "kinetic_energy": "O 77%, P 23%", "motion": "stretches P–O"}, {"frequency_cm-1": 1114, "symmetry": "Au (∥ b)", "relative_intensity": 0, "raman_active": false, "kinetic_energy": "O 79%, P 21%", "motion": "stretches P–O"}, {"frequency_cm-1": 1132, "symmetry": "Bg", "relative_intensity": null, "raman_active": true, "kinetic_energy": "O 68%, P 32%", "motion": "stretches P–O"}, {"frequency_cm-1": 1152, "symmetry": "Ag", "relative_intensity": null, "raman_active": true, "kinetic_energy": "O 66%, P 34%", "motion": "stretches P–O"}, {"frequency_cm-1": 1259, "symmetry": "Ag", "relative_intensity": null, "raman_active": true, "kinetic_energy": "O 60%, P 40%", "motion": "stretches P–O"}, {"frequency_cm-1": 1262, "symmetry": "Bu (⊥ b)", "relative_intensity": 5, "raman_active": false, "kinetic_energy": "O 60%, P 40%", "motion": "stretches P–O antisymmetrically"}, {"frequency_cm-1": 1267, "symmetry": "Au (∥ b)", "relative_intensity": 18, "raman_active": false, "kinetic_energy": "O 58%, P 42%", "motion": "stretches P–O antisymmetrically"}, {"frequency_cm-1": 1271, "symmetry": "Bg", "relative_intensity": null, "raman_active": true, "kinetic_energy": "O 58%, P 42%", "motion": "stretches P–O antisymmetrically"}, {"frequency_cm-1": 1272, "symmetry": "Bu (⊥ b)", "relative_intensity": 100, "raman_active": false, "kinetic_energy": "O 58%, P 42%", "motion": "stretches P–O antisymmetrically"}, {"frequency_cm-1": 1292, "symmetry": "Ag", "relative_intensity": null, "raman_active": true, "kinetic_energy": "O 58%, P 42%", "motion": "stretches P–O antisymmetrically"}, {"frequency_cm-1": 1299, "symmetry": "Au (∥ b)", "relative_intensity": 39, "raman_active": false, "kinetic_energy": "O 59%, P 41%", "motion": "stretches P–O antisymmetrically"}, {"frequency_cm-1": 1320, "symmetry": "Bg", "relative_intensity": null, "raman_active": true, "kinetic_energy": "O 58%, P 42%", "motion": "stretches P–O antisymmetrically"}]}, "ground_state": {"method": "r²SCAN+U", "program": "dft", "energy_above_hull_meV_per_atom": 1, "magnetic_order": "antiferromagnetic"}, "notes_on_the_results": {"notes": ["The second strongest line, at 981 cm⁻¹, is 90% as strong as the strongest, so a small error could make them change places.", "The Born charges, as means over directions and each element's atoms, are 2.61 for Ca, 2.49 for Mn, 3.53 for P and −1.60 for O. A line's dipole needn't follow from the mean Born charges, since their principal values run from −3.26 to −0.90 for O."]}, "run_times": {"this_property": ["r²SCAN+U finite-difference Γ-point phonons with their ground state (36 atoms, 18 k-points, spin-polarised): 19 min on 16 vCPUs (Intel Xeon).", "r²SCAN+U single point with Berry-phase polarisation, 55 runs (36 atoms, 3×3×3 k-mesh, spin-polarised): 8 to 61 s each on 16 vCPUs, summing to 29 min.", "HSE06 single point (36 atoms, 9 k-points, spin-polarised): 46 s on 16 vCPUs (Intel Xeon).", "HSE06 DFPT permittivity and Born charges with their ground state (36 atoms, 9 k-points, further k-points of its own for the field's response, spin-polarised): 13 min on 32 vCPUs (Intel Xeon).", "Together these used 20 vCPU-hours."]}}